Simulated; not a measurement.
{"formula": "Sr2FeWO6", "space_group": "P2_1/c", "property": "band gap", "method": {"name": "HSE06, without phonons or spin–orbit coupling, but for the values that name the coupling", "program": "dft", "known_error": "In our tests on 44 magnetic insulators of 3d metals, HSE06 missed the measured gap, mostly an edge of absorption, by 0.7 eV on average, and was usually too wide."}, "notes": ["Those differ slightly, which adds to the error of any difference between the runs, and can by itself fail a check.", "Whether the gap is direct is judged in the zone of the magnetic cell, which is twice as large as the crystal's primitive cell and folds its bands.", "That is with the moments along c, and is only an estimate, since a magnet's band edges may be other states in the two methods.", "The remaining notes are on the crystal's structure and ground state.", "r²SCAN+U can choose the wrong magnetic order, or give one to a crystal that really has none."], "caution": "The crystal's structure or ground state is in some doubt; see the notes after the results.", "structure": {"cell": {"a": 5.695, "b": 5.674, "c": 9.721, "beta": 126.11}, "sites": [["Sr", "4e", 0.2533, 0.0246, 0.7488], ["Fe", "2a", 0, 0, 0], ["W", "2d", 0.5, 0, 0.5], ["O", "4e", 0.1982, 0.0058, 0.2584], ["O", "4e", 0.2718, 0.7102, 0.0318], ["O", "4e", 0.3219, 0.2367, 0.0298]], "relaxed_in": "r²SCAN+U (U = 2.5 eV on Fe and 3 eV on W)", "starting_structure": "a measured one from the Crystallography Open Database"}, "values": {"band_gap_eV": 2.0, "gap_type": "indirect, but nearly direct", "least_direct_gap_eV": 2.02, "band_gap_with_spin_orbit_eV": 1.96, "sizes_of_the_largest_moments_within_atomic_spheres_μB": {"Fe": 3.46}}, "measured": ["Measured: ordered moment 3.86 μB (for Fe, 10 K, neutron powder diffraction)."], "ground_state": {"method": "r²SCAN+U", "program": "dft", "energy_above_hull_meV_per_atom": 0, "band_gap_eV": 1.64, "band_gap_with_spin_orbit_eV": 1.59, "magnetic_order": "antiferromagnetic"}, "notes_on_the_results": {"notes": ["The gap with spin–orbit coupling is HSE06's, less the 0.04 eV that the coupling takes from the gap in r²SCAN+U on this structure.", "The remaining notes are on the crystal's structure and ground state.", "The lowest calculated mixture of competing phases rests on the fitted energy of Fe, with which that metal's compounds are usually off by 0.1 eV for each of its atoms, and seldom by over 0.3. Alloys and other metal-rich compounds of Fe are left out in r²SCAN+U, and one of them might lower the mixture."]}, "run_times": {"this_property": ["HSE06 single point with band energies (40 atoms, 18 k-points, bands at 4 k-points, spin-polarised): 1.9 min on 32 vCPUs (AMD EPYC).", "PBEsol+U single point, 2 runs (40 atoms, 9 k-points, spin-polarised): 21 to 29 s each on 4 vCPUs (AMD EPYC).", "PBEsol+U search for the lowest filling of the orbitals (40 atoms, 9 k-points, spin-polarised, light settings): 2.4 min on 4 vCPUs (AMD EPYC).", "HSE06 single point with band energies (40 atoms, 18 k-points, bands at 4 k-points, spin-polarised): 9.8 min on 32 vCPUs (AMD EPYC).", "Together these used 6.4 vCPU-hours."]}}